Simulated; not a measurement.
{"material": "amorphous Si₅₀Ti₂₅La₁₆Sr₉ oxide", "nominal_atomic_percent": {"La": 5.65, "O": 64.66, "Si": 17.67, "Sr": 3.18, "Ti": 8.83}, "how_its_cells_were_made": "The learned potential PET-MAD-S 1.6 cooled 6 melts of about 102 atoms (starting temperature 3800 to 4200 K) at 84 to 93 K/ps, with its pressure corrected to DFT's, to 45% of their starting temperature, and then to 300 K in a few ps. VASP, in r²SCAN+rVV10 without spin, then relaxed each glass's atoms and volume at 0 K. Springs kept the hot anions from pairing. So fast a quench leaves more disorder than a real glass has, and the composition may really crystallise or unmix.", "cell": "Number 4 of 6. One cell's values scatter about the glass's.", "atoms_in_the_cell": {"La": 6, "O": 67, "Si": 18, "Sr": 4, "Ti": 9}, "structure": {"method": "A learned potential's quench, last relaxed in r²SCAN+rVV10 by our DFT code.", "cubic_cell_side_angstrom": 11.182, "positions_angstrom": {"La": [[10.83, 9.79, 7.45], [5.06, 7.39, 4.87], [0.72, 3.35, 8.23], [0.71, 8.32, 2.48], [9.46, 6.53, 5.85], [9.32, 2.88, 1.7]], "O": [[1.95, 10.38, 7.79], [5.2, 9.13, 11.01], [3.15, 9.35, 1.57], [9.94, 0.89, 3.03], [8.7, 6.88, 2.15], [3.49, 10.73, 4.19], [7.99, 10.41, 4.23], [1.61, 2.58, 6.1], [4.18, 5.3, 10.78], [3.78, 5.88, 3.44], [4.02, 9.25, 6.43], [5.95, 7.22, 2.54], [1.08, 2.0, 3.53], [0.83, 11.01, 5.5], [10.15, 9.55, 1.12], [2.05, 8.66, 4.87], [7.6, 2.19, 7.43], [7.01, 8.43, 8.87], [7.63, 0.59, 1.9], [2.56, 6.38, 6.0], [3.63, 2.5, 4.31], [1.49, 4.52, 4.1], [7.6, 9.18, 2.06], [2.98, 10.33, 10.29], [10.15, 3.1, 9.63], [1.93, 1.45, 9.33], [10.28, 2.14, 6.7], [1.59, 5.29, 10.49], [8.46, 4.77, 0.61], [3.14, 4.1, 7.41], [5.71, 2.73, 0.91], [7.88, 2.26, 10.57], [5.5, 2.81, 9.51], [6.06, 0.66, 5.61], [2.88, 7.69, 10.84], [5.9, 0.47, 10.88], [0.4, 7.7, 6.84], [5.78, 10.92, 8.36], [5.05, 10.76, 2.24], [8.69, 11.13, 6.52], [0.38, 10.44, 9.79], [7.38, 3.95, 3.04], [8.25, 7.12, 10.74], [4.97, 6.01, 6.8], [0.32, 6.92, 4.35], [5.38, 3.07, 6.34], [9.12, 8.77, 6.22], [0.15, 3.85, 1.09], [3.0, 6.4, 8.6], [7.79, 4.85, 5.66], [1.52, 10.62, 2.65], [9.75, 3.77, 4.13], [7.89, 10.17, 10.74], [3.19, 1.19, 2.04], [9.61, 8.78, 9.3], [8.6, 6.45, 8.15], [9.3, 0.75, 8.76], [10.47, 9.72, 3.68], [6.54, 9.35, 6.14], [9.92, 0.89, 0.04], [10.67, 6.42, 0.54], [7.64, 2.35, 4.9], [2.87, 3.69, 2.14], [11.15, 4.69, 6.38], [3.65, 0.73, 6.54], [1.64, 5.97, 1.85], [7.61, 7.62, 4.41]], "Si": [[1.33, 7.37, 5.56], [9.01, 1.35, 7.24], [1.85, 11.01, 9.3], [9.34, 1.8, 10.02], [2.59, 2.34, 3.05], [3.0, 6.18, 10.2], [0.66, 5.28, 0.68], [9.02, 6.25, 0.67], [3.57, 9.12, 0.0], [3.44, 5.69, 7.2], [8.42, 7.65, 9.19], [8.13, 3.86, 4.46], [2.5, 5.1, 2.98], [3.32, 10.74, 2.55], [8.03, 9.82, 5.72], [6.25, 2.08, 10.71], [6.61, 2.07, 6.13], [7.45, 7.71, 2.81]], "Sr": [[6.63, 4.62, 8.03], [5.91, 5.15, 1.36], [3.43, 2.84, 10.89], [5.82, 1.79, 3.18]], "Ti": [[9.02, 10.47, 2.77], [0.33, 0.2, 3.78], [5.24, 10.59, 6.71], [9.86, 10.2, 10.71], [3.45, 2.52, 6.18], [6.37, 9.89, 9.72], [6.53, 10.56, 1.21], [2.59, 10.32, 5.8], [0.29, 3.56, 5.08]]}}, "density": {"method": "The volume that VASP's r²SCAN+rVV10 gave after the learned potential's quench.", "known_error": "It was 4% from the measured density (root mean square) in 45 oxide glasses and dense films.", "g_per_cm3": 3.79}, "thermal_conductivity": {"method": "Calculated by the harmonic theory of Allen and Feldman, in r²SCAN+rVV10 without spin, by our plane-wave PAW DFT code. That relaxed the cell's atoms again at its volume, to 0.003 eV/Å, and found its force constants by perturbation theory, at 500 eV and Γ. They were interpolated to 4×4×4 wavevectors, with the long-ranged forces of the Born charges. A mode's diffusivity sums its couplings to the others by the heat flux, and we gave that sum's delta function a Gaussian's standard deviation of 1.2 meV, which is four spacings of the lower half of the modes. The modes have Bose–Einstein statistics, and the structure is frozen at every temperature. Anharmonicity, the long free paths of sound waves, any electrons' heat and a film's interfaces are left out.", "known_error": "It usually reads low, and it failed its check on films. For about 55 bulk oxide glasses at room temperature, it gave a median 0.8 of the measured value, and 0.65 to 1.1 for eight in ten. About a quarter of those were measured as diffusivities, which we multiplied by our own heat capacities. For 19 oxide and nitride films the median was 0.8 too, but that range was 0.5 to 1.6, and it predicted the changes between one laboratory's films no better than assuming none. In–Zn and In–Ga–Zn oxides read 0.45 to 0.75, and no oxide of Hf or Zr could be checked. Other temperatures are nearly unchecked, and the cold values can be much lower still, as Si₃N₄'s was at 100 K.", "at_300_k_w_per_m_k": 0.72, "along_x_y_and_z_at_300_k_w_per_m_k": [0.802, 0.611, 0.746], "by_temperature_w_per_m_k": {"100 K": 0.363, "150 K": 0.5, "200 K": 0.597, "250 K": 0.667, "300 K": 0.72, "400 K": 0.79, "500 K": 0.833, "600 K": 0.861}}, "dielectric_response": {"method": "Perturbation theory in r²SCAN+rVV10 by our DFT code, on a shifted 2×2×2 mesh, with the ions' part from the harmonic modes at Γ. One soft mode can dominate that part in a cell.", "known_error": "These weren't themselves checked against measurements. In 356 oxide cells both constants were a median 2% above those of a method in VASP, whose static constant erred by about 25% against measured oxides. That one was 1.6 to 1.8 times too high for five of nine films with much La or Zr, and only 0.4 to 0.6 of the four highest measured constants, those of Nb₂O₅, SrTa₂O₆, LaLuO₃ and a bismuth borate.", "electronic_dielectric_constant": 3.32, "static_dielectric_constant": 12.2, "mean_born_charges_e": {"La": 4.07, "O": -2.04, "Si": 3.43, "Sr": 2.59, "Ti": 4.46}}, "run_times": ["r²SCAN+rVV10 relaxation, perturbation theory with a field and Allen–Feldman sums in our DFT code (104 atoms): 514 s on 16 vCPUs (AMD EPYC)."]}